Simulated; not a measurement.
{"formula": "SeS2", "space_group": "C2", "property": "electronic permittivity and Born charges", "method": {"name": "HSE06 perturbation theory, with the ions held, on the structure from r²SCAN+rVV10", "program": "dft", "known_error": "In our tests of HSE06 on 19 crystals without moments, the electronic permittivity was typically 2% from the measured one, and at worst 35% too low."}, "notes": ["The indices and the reflectance, at normal incidence, hold well below the gap and above the vibrations, and the polarisability is by Clausius and Mossotti's relation. A single permittivity is a mean over directions, and the single index and the reflectance follow from the mean electronic permittivity. The principal indices are listed lowest first, and the birefringence is their spread.", "Tensors have x along a and y in the plane of a and b, and a Born tensor is that of the atom at its site's listed position, with a row for each direction of the field.", "The structure's stability wasn't tested in HSE06.", "The remaining notes are on the crystal's structure and ground state.", "Another structure of this formula, one from Alexandria in space group P1, lies 19 meV per atom below the crystal.", "The gap in r²SCAN+rVV10 is typically 20 to 30% too narrow, by our tests."], "caution": "Some of these results are doubtful; see the notes after them.", "values": {"electronic_permittivity": 5.36, "refractive_index": 2.31, "principal_refractive_indices": [1.93, 2.03, 2.869], "birefringence": 0.939, "reflectance_below_the_gap": 0.157, "electronic_polarisability_Å3_per_formula_unit": 11.5, "electronic_permittivity_tensor": [[4.74, 0, -1.88], [0, 4.12, 0], [-1.88, 0, 7.22]], "born_charges_e": [{"site": "Se", "mean": 0.3, "tensor": [[0.03, 0, 0.03], [0, 0.15, 0], [0.03, 0, 0.7]]}, {"site": "S", "mean": -0.15, "tensor": [[-0.02, -0.07, -0.01], [0.33, -0.08, -0.16], [-0.01, 0.22, -0.35]]}]}, "structure": {"cell": {"a": 5.325, "b": 7.829, "c": 4.545, "beta": 121.3}, "sites": [["Se", "2a", 0, 0, 0], ["S", "4c", 0.1609, 0.8219, 0.4402]], "relaxed_in": "r²SCAN+rVV10", "starting_structure": "a calculated one from the Alexandria database"}, "ground_state": {"method": "r²SCAN+rVV10", "program": "dft", "energy_above_hull_meV_per_atom": 65, "magnetic_order": "none"}, "notes_on_the_results": {"notes": ["Those differ slightly, which adds to the error of any difference between the runs, and can by itself fail a check.", "The field's first k-mesh was too coarse, so HSE06's response is from a finer one.", "Where the gap without exact exchange is narrow or closed, as it is here, HSE06's electronic permittivity can be far off."]}, "run_times": {"this_property": ["HSE06 single point (3 atoms, 60 k-points): 7 s on 16 vCPUs (AMD EPYC).", "HSE06 DFPT permittivity and Born charges with their ground state (3 atoms, 60 k-points): 2.4 min on 16 vCPUs (AMD EPYC).", "HSE06 DFPT permittivity and Born charges with their ground state (3 atoms, 6×6×6 k-mesh, further k-points of its own for the field's response): 2.0 min on 16 vCPUs (AMD EPYC).", "Together these used 72 vCPU-minutes."]}}